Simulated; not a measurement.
{"formula": "InAlN2", "space_group": "I-42d", "property": "surface energy and band edges", "of": {"face": "(1 1 2)", "terminations": ["half a plane of N, with N at 0.26 Å and InAl at 0.80 Å beneath it as cut", "half a plane of N, with InAl at 1.89 Å beneath it as cut"]}, "method": {"name": "r²SCAN on a slab", "program": "dft"}, "notes": ["The cut leaves half of one plane on each side, and a face that ends in a whole plane can have very different values.", "The cut breaks 10.6 In–N (2.16 Å) and 5.3 Al–N (1.90 Å) bonds per nm², for the two new faces together.", "The slab's two sides differ, so its energy and stress are their means, and any pair of numbers is in the order of the terminations.", "The slab is bare and stoichiometric. A learned potential (PET-OMat) chose its cut.", "The remaining notes are on the crystal's structure and ground state.", "The gap in r²SCAN is typically 20 to 30% too narrow, by our tests."], "caution": "Some of these results are doubtful; see the notes after them.", "values": {"mean_surface_energy_J_per_m2": null, "ionisation_energy_eV": null, "electron_affinity_eV": null}, "structure": {"cell": {"a": 4.707, "c": 9.184}, "sites": [["In", "4a", 0, 0, 0], ["Al", "4b", 0, 0, 0.5], ["N", "8d", 0.2985, 0.25, 0.125]], "relaxed_in": "r²SCAN", "starting_structure": "a calculated one from the Alexandria database", "slab": {"atoms": 48, "thickness_A": 16.2, "surface_cell": {"a": 5.67, "b": 6.66, "gamma": 90.0}}}, "ground_state": {"method": "r²SCAN", "program": "dft", "energy_above_hull_meV_per_atom": 35, "magnetic_order": "none"}, "notes_on_the_results": {"notes": ["As cut, the slab has an electric field inside, from a polar cut or from charge that passes between its sides, and it wasn't relaxed. Another termination of this face needn't have one. Such a field tilts a slab's levels, and makes its energy depend on its thickness. So its figures are unreliable, and none is given as a value.", "The remaining notes are on the crystal's structure and ground state.", "Another structure of this formula, one from the Materials Project in space group Pna2_1, lies 22 meV per atom below the crystal."], "on_the_method": {"known_error": "None applies, since it gives no value."}}, "run_times": {"this_property": ["The learned potential PET-OMat, first guess at the structure, which DFT may not use (8 atoms): 8 s on 4 vCPUs (AMD EPYC).", "The learned potential PET-OMat, screening and relaxations of candidate slabs, 5 runs (at most 128 atoms): from 60 s (1 face) to 8.3 min (13 faces) on 16 vCPUs, summing to 14 min.", "r²SCAN relaxation in a fixed cell, 4 runs (cell with vacuum): from 20 s (32 atoms, 9 k-points, 5 steps) to 66 s (80 atoms, 15 k-points, 5 steps) on 16 vCPUs (AMD EPYC), summing to 3.0 min.", "r²SCAN single point, 10 runs: from 7 s (8 atoms, 128 k-points) to 2.2 min (8 atoms, 2,250 k-points) on 4 vCPUs (AMD EPYC), summing to 7.0 min.", "r²SCAN single point, 12 runs (cell with vacuum): from 18 s (48 atoms, 8 k-points) to 2.9 min (48 atoms, 90 k-points) on 16 vCPUs (AMD EPYC), summing to 13 min.", "r²SCAN single point with band energies, 2 runs (cell with vacuum): 54 s (48 atoms, 16 k-points, bands at 38 k-points) and 76 s (80 atoms, 18 k-points, bands at 18 k-points) on 16 vCPUs (AMD EPYC).", "r²SCAN single point with band energies, 2 runs (8 atoms, bands at 1 k-point): 5 s (5×5×5 k-mesh) and 5 s (75 k-points) on 4 vCPUs (AMD EPYC).", "HSE06 single point (8 atoms, 5×5×5 k-mesh): 10 s on 16 vCPUs (AMD EPYC).", "HSE06 single point, 2 runs (cell with vacuum): 3.7 min (32 atoms, 9 k-points) and 28 min (48 atoms, 8 k-points) on 16 vCPUs (AMD EPYC).", "Together these used 17 vCPU-hours.", "These runs were for 6 cuts of its faces together."]}}